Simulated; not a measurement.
{"formula": "KCr3Se3", "space_group": "P6_3/m", "property": "magnetic ordering temperature, exchange couplings and magnons", "method": {"name": "r²SCAN linear response, with a classical Monte Carlo", "program": "The DFT code and UppASD 6.0.2"}, "notes": ["The spins are turned slightly, with all the electrons free to relax, and the energy is mapped on E = −Σ J e·e over pairs of unit vectors, so a positive J favours parallel spins.", "The magnons are from linear spin-wave theory without anisotropy.", "The Curie–Weiss temperature is much rougher than an ordering temperature, and can have the wrong sign where couplings compete.", "A coupling's neighbours are the number of such pairs that an atom of its first site has, on average.", "With the same couplings, quantum spins S would have mean-field and Curie–Weiss temperatures (S + 1)/S times as large as these classical ones.", "The remaining notes are on the crystal's structure and ground state.", "r²SCAN can choose the wrong magnetic order, or give one to a crystal that really has none.", "r²SCAN puts the magnetic metals Cr, Fe and Co too low in energy beside many of their compounds, so this crystal's energy above the hull may be too high."], "caution": "Some of these results are doubtful; see the notes after them.", "structure": {"cell": {"a": 9.083, "c": 4.52}, "sites": [["K", "2c", "1/3", "2/3", 0.25], ["Cr", "6h", 0.0365, 0.2063, 0.25], ["Se", "6h", 0.3487, 0.2866, 0.25]], "relaxed_in": "r²SCAN", "starting_structure": "a guess, made by putting other elements into another crystal's structure, and relaxing or resizing it with learned potentials"}, "values": {"neel_temperature_K": null, "mean_field_temperature_K": 933, "curie_weiss_temperature_K": -1380, "model_keeps_the_order": true, "magnon_bandwidth_meV": 211, "fastest_magnon_speed_km_per_s": 69, "slowest_magnon_speed_km_per_s": 10, "mean_spins_with_what_they_induce_μB": {"Cr": 3.48}, "chief_couplings": [{"pair": "Cr–Cr", "distance_Å": 2.85, "neighbours": 4, "spins": "opposed", "J_meV": -74.1}, {"pair": "Cr–Cr", "distance_Å": 3.0, "neighbours": 2, "spins": "parallel", "J_meV": -46.7}, {"pair": "Cr–Cr", "distance_Å": 4.14, "neighbours": 2, "spins": "opposed", "J_meV": -3.8}, {"pair": "Cr–Cr", "distance_Å": 4.52, "neighbours": 2, "spins": "parallel", "J_meV": 16.2}, {"pair": "Cr–Cr", "distance_Å": 6.13, "neighbours": 2, "spins": "opposed", "J_meV": -1.0}]}, "ground_state": {"method": "r²SCAN", "program": "dft", "energy_above_hull_meV_per_atom": 8, "magnetic_order": "antiferromagnetic"}, "notes_on_the_results": {"notes": ["In this calculation it is an insulator.", "All of one atom's couplings add up to: Cr +241 meV. In such a sum each counts as positive where it favours this order. The model fades them out between 7 and 14 Å, and each sum is of the faded ones, though the chief couplings are given whole. In the model, parallel spins lie 299 meV per spin above this order, with the structure held.", "In the model this order is stable against every small turn, so no spiral, canting or other order lies lower.", "In a classical Monte Carlo (UppASD) it orders at 275 K, against 933 K in mean field. Its couplings of over a twentieth of the strongest join the spins only into chains. The Monte Carlo's figure then rests on what little holds the order together, and on the shape of the sample that was simulated, so it isn't given as a value. Whether and where the real crystal orders would also depend on quantum fluctuations and on the anisotropy, which is left out.", "The response is on a k-mesh of 128 points, with a smearing of 0.05 eV.", "For Cr, Mn, Fe and Ni, r²SCAN's couplings are usually too strong (judging by Alaei et al., arXiv:2504.15764). Classical spins order too low, which partly hides that in the temperature.", "The remaining notes are on the crystal's structure and ground state.", "Without a U, the gap in r²SCAN of a compound with moments on an open d shell can be several times too narrow."]}, "run_times": {"this_property": ["r²SCAN single point (14 atoms, 54 k-points, spin-polarised, light settings): 29 s on 4 vCPUs (Intel Xeon).", "r²SCAN single point with exchange couplings (14 atoms, 128 k-points, spin-polarised): 6.5 min on 16 vCPUs (Intel Xeon).", "UppASD, classical Heisenberg Monte Carlo temperature scan with the model's ground state and spin waves (6 spins and 636 couplings per cell, supercells of some thousands of spins): 4.9 min on 2 vCPUs (AMD EPYC).", "Together these used 1.9 vCPU-hours."]}}